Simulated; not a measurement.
{"material": "Pd on BAs(110)", "family": "semiconductors under one contact", "design": {"semiconductor": "BAs", "face": "(110)", "contact": "Pd"}, "name": "Pd on BAs(110)", "semiconductor": "BAs", "semiconductor_face": "(110)", "contact": "Pd", "contact_structure": "fcc", "contact_space_group": "Fm-3m", "spin": "none, so any magnetic order is left out", "terminating_element": null, "segregated_element": null, "method": "Periodic cells of alternating semiconductor and contact, each with two interfaces and its own orientation of the contact, which takes the strain. The learned potential PET-MAD chose each cell's endings and arrangement. Our DFT code then relaxed all but the semiconductor's middle in r²SCAN (PAW, 480 eV). A barrier joins r²SCAN's Fermi level to the bulk's HSE06 band edges through the electrostatic potential in that middle, with spin–orbit coupling in the valence edge. It and the interface energy are means of the cell's two interfaces. The interface energy is against the bulk semiconductor and the strained contact, whose strain energy is the learned potential's, at the chemical potentials given, which are in the middle of any range that is left free, and against the pure element for any added atoms. That with no reservoir has each cell at the potentials that favour it least, of those that the two crystals allow. A relaxation has settled once its forces are under 0.12 eV/Å and the next step promises under 0.03 eV, or once they are under 0.35 eV/Å and two steps have gained under 0.03 eV.", "check_against_measurements": {"summary": "The calculated electron barriers were compared with 84 published values, for cleanly laid metals and a few silicides on 16 semiconductors, and their difference between two semiconductors under one contact was 0.42 eV off (root mean square), or 0.38 eV without two partly finished cases. Diamond, SiC, GaN and ZnO were then set aside, as their barriers had been 0.6 to 1.2 eV off in separate checks of changing the contact, and on the other eleven it was 0.30 eV off, against 0.58 eV for predicting none, with barriers that were 0.16 eV too low on average, and nearly 0.4 eV on ZnS, ZnTe and CdTe. The difference between two contacts on one III–V crystal was worse than predicting none, and so was that between two nitrides or other such compounds on Si or Ge. On Ge, counting a later comparison, six of the seven contacts that were calculated under 0.35 eV measure 0.49 to 0.60. The ordered alloys, InAs, GaSb, AlSb, AlP, BP, BAs, BeTe, CdSe, the polar faces of CdS, compound contacts on any of these but Si and Ge, hole barriers, interface energies and the effect of changing the face are unchecked.", "properties": {"electron barrier": {"bar": "missed, with an error in a change of 0.42 eV, against a bar of 0.40 and 1.50 for predicting no change, once two partly finished cases are counted", "least_change_taken_as_resolved": "0.45 eV"}}, "failed": {"a barrier's change between two contacts on one III–V crystal": "an error in a change of 0.22 eV, against a bar of 0.40 and 0.17 for predicting no change", "a barrier's change between two nitrides or other such compounds on Si or Ge": "an error in a change of 0.36 eV, against a bar of 0.40 and 0.26 for predicting no change"}}, "notes": ["arsenic's chemical potential is against its layers as r²SCAN relaxed them, which lie much further apart than in grey arsenic", "every interface is clean and at 0 K; the search lets the outer 3 to 4 Å of each crystal mix, which for a reactive metal can take up most or all of the contact, as that may be only 11 Å thick", "the search is short and can miss the lowest arrangement, and the barriers have no image lowering or band bending", "the k-mesh is shifted to leave out the zone's centre, so states at a band's very edge aren't sampled; a negative barrier means that the Fermi level lies in the band, and its size is rough", "VASP supplied the band edges' small steps from the k-mesh to the true extrema, and the spin–orbit shift"], "caution": "Some of these results are doubtful; see the notes after them.", "electron_barrier_eV": 1.38, "hole_barrier_eV": 0.38, "hse06_band_gap_eV": 1.76, "interface_energy_J_per_m2": -0.54, "interface_energy_with_no_reservoir_J_per_m2": -0.48, "values_are": "means over the cells", "cells_without_a_result": 0, "barrier_standard_error_eV": 0.07, "barrier_standard_error_is": "from the 0.14 eV by which such a contact's cells usually scatter", "chemical_potentials_against_the_elements_eV": {"B": -0.1, "As": -0.1, "Pd": 0.0}, "cells": [{"contact_face": "(110)", "contact_strains_percent": [-0.0, -0.0], "area_angstrom2": 64.8, "formula": "As55B50Pd54", "electron_barrier_eV": 1.38, "hole_barrier_eV": 0.38, "interface_energy_J_per_m2": -0.37, "k_mesh": [4, 4, 1], "largest_force_eV_per_angstrom": 0.052, "relaxation_settled": true, "thickest_mixed_layer_angstrom": 4.6, "contact_atoms": 54, "contact_atoms_over_3.6_angstrom_from_the_semiconductors": 6, "structure_from_the_learned_potential": {"lattice_angstrom": [[6.769, 4.786, 0.0], [-6.769, 4.786, 0.0], [-0.404, -1.091, 35.292]], "species": ["Pd", "Pd", "Pd", "Pd", "B", "Pd", "Pd", "B", "As", "Pd", "Pd", "Pd", "Pd", "Pd", "As", "Pd", "Pd", "Pd", "Pd", "Pd", "Pd", "Pd", "As", "B", "As", "As", "B", "As", "As", "B", "B", "As", "As", "B", "As", "B", "As", "B", "B", "As", "B", "B", "As", "As", "B", "As", "B", "As", "B", "As", "B", "As", "B", "As", "B", "As", "B", "As", "B", "As", "B", "As", "B", "As", "B", "As", "B", "As", "B", "As", "B", "As", "B", "As", "B", "As", "B", "As", "B", "As", "B", "As", "B", "As", "B", "As", "B", "As", "B", "As", "B", "As", "B", "As", "B", "As", "B", "As", "B", "As", "B", "As", "B", "As", "B", "As", "As", "B", "As", "B", "B", "B", "As", "As", "B", "As", "Pd", "As", "As", "As", "Pd", "Pd", "Pd", "As", "Pd", "Pd", "As", "Pd", "Pd", "Pd", "Pd", "B", "Pd", "Pd", "Pd", "B", "Pd", "Pd", "Pd", "Pd", "Pd", "Pd", "Pd", "Pd", "Pd", "Pd", "Pd", "Pd", "Pd", "Pd", "Pd", "Pd", "Pd", "Pd", "Pd", "Pd", "Pd", "Pd", "Pd"], "cartesian_positions_angstrom": [[1.176, 7.057, -15.075], [-1.001, 8.89, -14.94], [-1.057, 3.958, -14.96], [3.369, 5.422, -14.92], [-2.194, 2.268, -14.969], [-3.308, 5.466, -14.901], [1.16, 2.228, -15.093], [-2.171, 7.203, -14.891], [-5.462, 4.498, -14.155], [1.086, 4.764, -13.548], [-0.954, 6.531, -13.39], [-3.449, 3.081, -13.485], [-1.141, 1.517, -13.272], [3.443, 3.152, -13.297], [1.004, 2.564, -12.77], [2.6, 1.036, -11.695], [-1.601, 4.3, -11.982], [1.128, 8.214, -11.889], [3.085, 5.567, -11.883], [0.517, 5.746, -11.084], [-1.793, 7.092, -10.789], [-1.659, 1.901, -10.598], [-0.488, 9.145, -10.424], [2.199, 6.852, -10.43], [-3.414, 3.798, -10.334], [3.26, 3.839, -10.177], [1.811, 2.386, -10.138], [0.063, 3.53, -10.117], [-1.694, 5.997, -8.535], [-0.024, 0.028, -8.44], [-3.377, 4.786, -8.464], [1.702, 1.196, -8.457], [1.732, 6.016, -8.492], [3.38, 4.785, -8.35], [5.057, 5.971, -8.302], [0.006, 4.792, -8.455], [0.008, 8.359, -6.806], [-1.688, 7.17, -6.804], [1.703, 7.197, -6.785], [-3.384, 3.608, -6.776], [1.685, 2.381, -6.748], [-1.691, 2.452, -6.715], [3.377, 3.555, -6.739], [0.016, 3.609, -6.75], [-3.386, 4.794, -5.077], [1.698, 5.988, -5.087], [-0.001, -0.013, -5.093], [-1.688, 5.986, -5.089], [0.007, 4.796, -5.066], [-1.689, 1.197, -5.067], [3.386, 4.782, -5.07], [-5.084, 5.975, -5.068], [-1.692, 7.18, -3.384], [-3.384, 3.59, -3.384], [1.692, 2.393, -3.384], [0.0, 8.376, -3.384], [1.692, 7.18, -3.384], [0.0, 3.59, -3.384], [-1.692, 2.393, -3.384], [3.384, 3.59, -3.384], [-6.769, 4.786, -1.692], [-1.692, 5.983, -1.692], [3.384, 4.786, -1.692], [-5.077, 5.983, -1.692], [-3.384, 4.786, -1.692], [1.692, 5.983, -1.692], [0.0, 4.786, -1.692], [-1.692, 1.197, -1.692], [1.692, 2.393, 0.0], [0.0, 8.376, 0.0], [-1.692, 2.393, 0.0], [3.384, 3.59, 0.0], [-1.692, 7.18, 0.0], [-3.384, 3.59, 0.0], [1.692, 7.18, 0.0], [0.0, 3.59, 0.0], [3.384, 4.786, 1.692], [-5.077, 5.983, 1.692], [0.0, 4.786, 1.692], [-1.692, 1.197, 1.692], [-6.769, 4.786, 1.692], [-1.692, 5.983, 1.692], [-3.384, 4.786, 1.692], [1.692, 5.983, 1.692], [-1.692, 2.393, 3.384], [3.384, 3.59, 3.384], [1.692, 7.18, 3.384], [0.0, 3.59, 3.384], [1.692, 2.393, 3.384], [0.0, 8.376, 3.384], [-1.692, 7.18, 3.384], [-3.384, 3.59, 3.384], [-0.008, 4.782, 5.089], [-1.689, 1.197, 5.09], [-3.38, 4.781, 5.075], [1.692, 5.976, 5.06], [3.382, 4.791, 5.072], [-5.078, 5.986, 5.081], [-0.003, 0.002, 5.067], [-1.7, 5.989, 5.085], [1.696, 7.169, 6.722], [0.004, 8.351, 6.74], [1.687, 2.417, 6.767], [-3.375, 3.572, 6.762], [-1.713, 7.211, 6.767], [3.364, 3.62, 6.78], [-0.008, 3.586, 6.8], [-1.679, 2.369, 6.816], [-5.086, 5.967, 8.417], [-0.032, 4.856, 8.416], [-3.372, 4.82, 8.403], [0.075, 9.485, 8.418], [1.644, 6.076, 8.472], [-1.712, 6.042, 8.477], [3.357, 4.835, 8.476], [5.119, 5.909, 8.524], [0.777, 7.976, 9.969], [-3.544, 3.621, 10.074], [3.363, 3.572, 10.116], [-0.11, 4.081, 10.347], [1.436, 2.225, 10.632], [-1.662, 2.234, 10.751], [-1.636, 6.926, 10.816], [0.014, 0.282, 11.326], [0.774, 5.883, 11.713], [-4.309, 4.808, 11.924], [2.971, 4.81, 12.214], [-1.665, 4.684, 12.572], [0.808, 3.458, 12.985], [3.337, 2.238, 13.006], [3.081, 7.084, 13.005], [-0.837, 6.518, 13.102], [0.506, 8.241, 13.094], [5.201, 5.279, 13.13], [0.759, 1.09, 14.46], [1.956, 2.723, 14.556], [0.674, 5.938, 14.537], [3.031, 4.525, 14.65], [-3.682, 4.474, 14.587], [-1.475, 2.825, 14.587], [-1.502, 7.604, 14.719], [5.302, 5.246, 16.009], [-3.697, 6.78, 16.084], [3.027, 6.858, 15.981], [0.748, 3.584, 16.01], [0.806, 8.394, 15.963], [-1.482, 5.182, 16.024], [3.027, 4.417, 17.432], [0.78, 1.203, 17.378], [0.779, 5.985, 17.362], [-1.476, 2.828, 17.417], [-1.46, 7.614, 17.441], [-3.716, 4.412, 17.414], [0.765, 3.591, 18.826], [5.298, 5.216, 18.78], [-1.468, 5.219, 18.858], [3.024, 6.81, 18.799], [-3.754, 6.828, 18.867], [0.811, 8.389, 18.71]]}, "structure_relaxed_in_r2scan": {"lattice_angstrom": [[6.769, 4.786, 0.0], [-6.769, 4.786, 0.0], [-0.398, -1.09, 35.318]], "species": ["Pd", "Pd", "Pd", "Pd", "B", "Pd", "Pd", "B", "As", "Pd", "Pd", "Pd", "Pd", "Pd", "As", "Pd", "Pd", "Pd", "Pd", "Pd", "Pd", "Pd", "As", "B", "As", "As", "B", "As", "As", "B", "B", "As", "As", "B", "As", "B", "As", "B", "B", "As", "B", "B", "As", "As", "B", "As", "B", "As", "B", "As", "B", "As", "B", "As", "B", "As", "B", "As", "B", "As", "B", "As", "B", "As", "B", "As", "B", "As", "B", "As", "B", "As", "B", "As", "B", "As", "B", "As", "B", "As", "B", "As", "B", "As", "B", "As", "B", "As", "B", "As", "B", "As", "B", "As", "B", "As", "B", "As", "B", "As", "B", "As", "B", "As", "B", "As", "As", "B", "As", "B", "B", "B", "As", "As", "B", "As", "Pd", "As", "As", "As", "Pd", "Pd", "Pd", "As", "Pd", "Pd", "As", "Pd", "Pd", "Pd", "Pd", "B", "Pd", "Pd", "Pd", "B", "Pd", "Pd", "Pd", "Pd", "Pd", "Pd", "Pd", "Pd", "Pd", "Pd", "Pd", "Pd", "Pd", "Pd", "Pd", "Pd", "Pd", "Pd", "Pd", "Pd", "Pd", "Pd", "Pd"], "cartesian_positions_angstrom": [[1.173, 7.018, -15.097], [-1.004, 8.858, -14.995], [-1.07, 3.951, -14.951], [3.368, 5.414, -14.931], [-2.181, 2.252, -14.98], [-3.329, 5.464, -14.925], [1.167, 2.254, -15.11], [-2.179, 7.176, -14.881], [-5.481, 4.459, -14.161], [1.09, 4.739, -13.553], [-0.93, 6.556, -13.387], [-3.446, 3.076, -13.494], [-1.175, 1.459, -13.282], [3.448, 3.162, -13.3], [0.964, 2.526, -12.78], [2.604, 1.072, -11.691], [-1.641, 4.326, -11.964], [1.164, 8.21, -11.868], [3.089, 5.613, -11.906], [0.523, 5.723, -11.13], [-1.761, 7.079, -10.785], [-1.657, 1.914, -10.573], [-0.478, 9.156, -10.444], [2.157, 6.853, -10.405], [-3.434, 3.774, -10.326], [3.275, 3.852, -10.205], [1.801, 2.407, -10.152], [0.061, 3.553, -10.132], [-1.688, 5.992, -8.527], [-0.028, 0.027, -8.445], [-3.386, 4.789, -8.478], [1.696, 1.206, -8.468], [1.732, 6.003, -8.477], [3.383, 4.787, -8.364], [5.06, 5.97, -8.297], [0.008, 4.785, -8.444], [0.01, 8.357, -6.796], [-1.686, 7.164, -6.802], [1.702, 7.193, -6.77], [-3.388, 3.611, -6.769], [1.686, 2.386, -6.752], [-1.698, 2.45, -6.713], [3.382, 3.559, -6.74], [0.009, 3.603, -6.738], [-3.388, 4.797, -5.075], [1.7, 5.984, -5.08], [-0.002, -0.01, -5.09], [-1.688, 5.982, -5.086], [0.008, 4.796, -5.062], [-1.693, 1.193, -5.062], [3.386, 4.781, -5.069], [-5.084, 5.977, -5.07], [-1.692, 7.18, -3.384], [-3.384, 3.59, -3.384], [1.692, 2.393, -3.384], [0.0, 8.376, -3.384], [1.692, 7.18, -3.384], [0.0, 3.59, -3.384], [-1.692, 2.393, -3.384], [3.384, 3.59, -3.384], [-6.769, 4.786, -1.692], [-1.692, 5.983, -1.692], [3.384, 4.786, -1.692], [-5.077, 5.983, -1.692], [-3.384, 4.786, -1.692], [1.692, 5.983, -1.692], [0.0, 4.786, -1.692], [-1.692, 1.197, -1.692], [1.692, 2.393, 0.0], [0.0, 8.376, 0.0], [-1.692, 2.393, 0.0], [3.384, 3.59, 0.0], [-1.692, 7.18, 0.0], [-3.384, 3.59, 0.0], [1.692, 7.18, 0.0], [0.0, 3.59, 0.0], [3.384, 4.786, 1.692], [-5.077, 5.983, 1.692], [0.0, 4.786, 1.692], [-1.692, 1.197, 1.692], [-6.769, 4.786, 1.692], [-1.692, 5.983, 1.692], [-3.384, 4.786, 1.692], [1.692, 5.983, 1.692], [-1.692, 2.393, 3.384], [3.384, 3.59, 3.384], [1.692, 7.18, 3.384], [0.0, 3.59, 3.384], [1.692, 2.393, 3.384], [0.0, 8.376, 3.384], [-1.692, 7.18, 3.384], [-3.384, 3.59, 3.384], [-0.007, 4.782, 5.087], [-1.691, 1.193, 5.085], [-3.379, 4.784, 5.076], [1.693, 5.975, 5.057], [3.382, 4.795, 5.067], [-5.077, 5.982, 5.077], [-0.001, 0.006, 5.064], [-1.699, 5.984, 5.083], [1.699, 7.173, 6.717], [0.007, 8.353, 6.731], [1.688, 2.406, 6.765], [-3.372, 3.577, 6.763], [-1.709, 7.216, 6.762], [3.363, 3.618, 6.766], [-0.01, 3.578, 6.793], [-1.684, 2.361, 6.811], [-5.087, 5.96, 8.425], [-0.028, 4.865, 8.412], [-3.366, 4.828, 8.432], [0.074, 9.485, 8.43], [1.646, 6.078, 8.456], [-1.707, 6.042, 8.461], [3.352, 4.833, 8.467], [5.118, 5.898, 8.516], [0.8, 7.979, 9.954], [-3.502, 3.64, 10.122], [3.335, 3.592, 10.121], [-0.098, 4.078, 10.316], [1.416, 2.246, 10.634], [-1.626, 2.246, 10.732], [-1.62, 6.963, 10.76], [-0.007, 0.283, 11.32], [0.741, 5.872, 11.717], [-4.358, 4.822, 11.948], [2.996, 4.82, 12.217], [-1.69, 4.73, 12.533], [0.803, 3.48, 13.03], [3.352, 2.268, 12.965], [3.066, 7.114, 12.959], [-0.855, 6.495, 13.164], [0.444, 8.209, 13.088], [5.19, 5.309, 13.143], [0.758, 1.076, 14.455], [1.976, 2.7, 14.559], [0.681, 5.946, 14.558], [3.026, 4.517, 14.663], [-3.668, 4.469, 14.588], [-1.469, 2.848, 14.561], [-1.519, 7.598, 14.741], [5.32, 5.253, 16.002], [-3.713, 6.762, 16.099], [3.05, 6.857, 15.973], [0.755, 3.559, 16.022], [0.824, 8.386, 15.977], [-1.479, 5.175, 16.02], [3.044, 4.41, 17.431], [0.787, 1.192, 17.409], [0.781, 5.969, 17.378], [-1.469, 2.821, 17.426], [-1.445, 7.604, 17.445], [-3.707, 4.399, 17.434], [0.776, 3.588, 18.832], [5.302, 5.215, 18.791], [-1.482, 5.204, 18.868], [3.039, 6.79, 18.817], [-3.724, 6.824, 18.885], [0.816, 8.374, 18.735]]}}, {"contact_face": "(100)", "contact_strains_percent": [6.1, -0.0], "area_angstrom2": 48.6, "formula": "As49B44Pd42", "electron_barrier_eV": 1.4, "hole_barrier_eV": 0.36, "interface_energy_J_per_m2": -0.5, "rough_electron_barriers_at_the_semiconductors_upper_and_lower_faces_from_the_field_in_its_middle_eV": [1.45, 1.35], "k_mesh": [4, 4, 1], "largest_force_eV_per_angstrom": 0.065, "relaxation_settled": true, "thickest_mixed_layer_angstrom": 5.7, "contact_atoms": 42, "contact_atoms_over_3.6_angstrom_from_the_semiconductors": 5, "structure_from_the_learned_potential": {"lattice_angstrom": [[3.384, 4.786, 0.0], [-6.769, 4.786, 0.0], [-1.189, 1.283, 40.046]], "species": ["Pd", "Pd", "Pd", "Pd", "B", "Pd", "Pd", "As", "As", "Pd", "Pd", "Pd", "Pd", "Pd", "Pd", "As", "B", "As", "B", "As", "As", "B", "As", "As", "B", "B", "B", "As", "As", "B", "B", "As", "As", "B", "As", "B", "As", "B", "B", "As", "B", "As", "B", "As", "B", "As", "B", "As", "B", "As", "B", "As", "B", "As", "B", "As", "B", "As", "B", "As", "B", "As", "B", "As", "B", "As", "B", "As", "B", "As", "B", "As", "B", "As", "B", "As", "B", "As", "B", "As", "As", "As", "B", "B", "B", "As", "B", "B", "As", "As", "As", "B", "B", "B", "As", "As", "B", "As", "As", "As", "As", "B", "Pd", "Pd", "Pd", "Pd", "Pd", "Pd", "As", "As", "Pd", "Pd", "Pd", "Pd", "Pd", "Pd", "B", "Pd", "Pd", "Pd", "Pd", "Pd", "Pd", "Pd", "Pd", "Pd", "Pd", "Pd", "Pd", "Pd", "Pd", "Pd", "Pd", "Pd", "Pd"], "cartesian_positions_angstrom": [[0.635, 5.084, -16.287], [-1.069, 2.643, -16.272], [-3.9, 8.228, -16.242], [-5.553, 5.842, -16.175], [-5.264, 3.808, -16.087], [-3.258, 4.29, -16.055], [-1.67, 6.548, -16.015], [0.9, 3.104, -14.938], [-2.947, 2.226, -14.821], [-2.279, 8.434, -13.861], [-0.866, 4.398, -13.777], [-3.44, 5.907, -13.699], [-0.303, 1.475, -13.519], [1.836, 3.841, -12.881], [-3.193, 3.349, -12.699], [-1.573, 6.386, -12.124], [-6.365, 4.569, -12.083], [-5.047, 6.111, -11.916], [-0.038, 4.784, -11.845], [-1.975, 1.448, -11.766], [-3.352, 8.412, -10.211], [1.705, 2.437, -10.149], [-3.384, 3.598, -10.139], [-0.029, 3.605, -10.144], [-1.693, 7.18, -10.131], [-1.694, 2.409, -9.993], [0.022, 0.016, -8.481], [-1.699, 5.972, -8.477], [-5.067, 6.007, -8.469], [-3.39, 4.809, -8.46], [0.0, 4.791, -8.446], [1.705, 5.961, -8.401], [-3.372, 8.378, -6.785], [-1.688, 7.176, -6.782], [-3.384, 3.591, -6.776], [1.697, 2.402, -6.771], [-0.0, 3.591, -6.758], [-1.689, 2.39, -6.74], [-3.384, 4.785, -5.079], [-1.691, 5.985, -5.082], [0.006, 0.0, -5.084], [-5.072, 5.988, -5.08], [0.001, 4.787, -5.072], [-1.691, 1.195, -5.062], [-1.692, 7.18, -3.384], [-3.384, 3.59, -3.384], [-5.077, 7.18, -3.384], [-3.384, 8.376, -3.384], [-1.692, 2.393, -3.384], [0.0, 3.59, -3.384], [-3.384, 4.786, -1.692], [-1.692, 5.983, -1.692], [-6.769, 4.786, -1.692], [-5.077, 5.983, -1.692], [0.0, 4.786, -1.692], [-1.692, 1.197, -1.692], [-1.692, 7.18, 0.0], [-3.384, 3.59, 0.0], [1.692, 2.393, 0.0], [-3.384, 8.376, 0.0], [-1.692, 2.393, 0.0], [0.0, 3.59, 0.0], [-3.384, 4.786, 1.692], [-1.692, 5.983, 1.692], [0.0, 0.0, 1.692], [-5.077, 5.983, 1.692], [0.0, 4.786, 1.692], [1.692, 5.983, 1.692], [-1.692, 7.18, 3.384], [-3.384, 3.59, 3.384], [-5.077, 7.18, 3.384], [-3.384, 8.376, 3.384], [-1.692, 2.393, 3.384], [0.0, 3.59, 3.384], [-3.385, 4.783, 5.086], [-1.693, 5.985, 5.081], [-0.003, -0.002, 5.072], [-5.078, 5.98, 5.073], [-0.002, 4.784, 5.073], [-1.696, 1.197, 5.076], [-0.004, 3.584, 6.759], [-3.39, 8.376, 6.761], [1.689, 2.388, 6.762], [-1.698, 2.388, 6.771], [-1.695, 7.179, 6.778], [-3.385, 3.59, 6.787], [-0.011, 0.01, 8.44], [-0.004, 4.78, 8.443], [-5.082, 5.967, 8.45], [1.672, 5.98, 8.464], [-1.685, 5.97, 8.469], [-3.387, 4.8, 8.482], [-5.07, 7.184, 10.083], [-1.684, 7.196, 10.109], [-3.391, 8.377, 10.115], [0.005, 3.581, 10.12], [-1.713, 2.408, 10.137], [-3.398, 3.647, 10.212], [-1.699, 1.438, 11.954], [-5.011, 6.258, 11.943], [-1.479, 6.387, 12.006], [-3.852, 4.57, 12.072], [-3.369, 9.387, 12.35], [0.005, 4.507, 12.393], [-4.588, 3.354, 13.628], [-2.923, 5.605, 13.719], [-1.925, 2.855, 13.834], [1.858, 2.905, 13.912], [-6.504, 4.891, 14.738], [-0.28, 4.51, 14.792], [-0.07, 2.299, 15.922], [-0.415, 6.585, 15.936], [-4.552, 5.451, 15.976], [-2.847, 7.68, 16.0], [1.699, 4.705, 16.141], [-2.252, 4.145, 16.15], [0.002, 2.331, 18.048], [-4.236, 3.548, 18.032], [-2.024, 1.969, 18.049], [-6.474, 5.063, 18.021], [-2.511, 5.967, 18.084], [-0.269, 4.399, 18.045], [-4.746, 7.483, 18.025], [-0.562, 6.358, 19.985], [1.706, 4.732, 19.978], [-2.818, 7.925, 19.98], [-2.27, 3.966, 19.985], [0.016, 2.348, 20.071], [-4.494, 5.524, 19.98], [-0.272, 4.359, 21.875], [-4.754, 7.51, 21.898], [-2.553, 5.953, 21.879], [-1.985, 1.952, 21.84], [-6.466, 5.111, 21.9], [-4.243, 3.559, 21.886]]}, "structure_relaxed_in_r2scan": {"lattice_angstrom": [[3.384, 4.786, 0.0], [-6.769, 4.786, 0.0], [-1.203, 1.244, 40.008]], "species": ["Pd", "Pd", "Pd", "Pd", "B", "Pd", "Pd", "As", "As", "Pd", "Pd", "Pd", "Pd", "Pd", "Pd", "As", "B", "As", "B", "As", "As", "B", "As", "As", "B", "B", "B", "As", "As", "B", "B", "As", "As", "B", "As", "B", "As", "B", "B", "As", "B", "As", "B", "As", "B", "As", "B", "As", "B", "As", "B", "As", "B", "As", "B", "As", "B", "As", "B", "As", "B", "As", "B", "As", "B", "As", "B", "As", "B", "As", "B", "As", "B", "As", "B", "As", "B", "As", "B", "As", "As", "As", "B", "B", "B", "As", "B", "B", "As", "As", "As", "B", "B", "B", "As", "As", "B", "As", "As", "As", "As", "B", "Pd", "Pd", "Pd", "Pd", "Pd", "Pd", "As", "As", "Pd", "Pd", "Pd", "Pd", "Pd", "Pd", "B", "Pd", "Pd", "Pd", "Pd", "Pd", "Pd", "Pd", "Pd", "Pd", "Pd", "Pd", "Pd", "Pd", "Pd", "Pd", "Pd", "Pd", "Pd"], "cartesian_positions_angstrom": [[0.643, 5.117, -16.265], [-1.05, 2.657, -16.268], [-3.882, 8.281, -16.259], [-5.536, 5.874, -16.199], [-5.244, 3.849, -16.089], [-3.24, 4.35, -16.099], [-1.675, 6.577, -16.014], [0.929, 3.128, -14.96], [-2.964, 2.31, -14.865], [-2.316, 8.442, -13.864], [-0.895, 4.352, -13.777], [-3.4, 5.921, -13.682], [-0.264, 1.486, -13.48], [1.809, 3.82, -12.861], [-3.24, 3.342, -12.705], [-1.553, 6.352, -12.11], [-6.404, 4.582, -12.091], [-5.023, 6.059, -11.906], [-0.046, 4.784, -11.837], [-2.007, 1.463, -11.8], [-3.356, 8.398, -10.201], [1.7, 2.427, -10.151], [-3.395, 3.602, -10.159], [-0.034, 3.592, -10.136], [-1.696, 7.167, -10.13], [-1.706, 2.402, -9.998], [0.02, 0.006, -8.47], [-1.702, 5.965, -8.465], [-5.07, 6.002, -8.459], [-3.398, 4.798, -8.45], [-0.006, 4.781, -8.438], [1.704, 5.955, -8.403], [-3.373, 8.372, -6.777], [-1.693, 7.168, -6.772], [-3.39, 3.584, -6.772], [1.693, 2.4, -6.764], [-0.004, 3.587, -6.754], [-1.693, 2.386, -6.739], [-3.386, 4.781, -5.076], [-1.694, 5.98, -5.076], [0.004, -0.0, -5.079], [-5.073, 5.985, -5.076], [-0.002, 4.786, -5.069], [-1.692, 1.195, -5.062], [-1.692, 7.18, -3.384], [-3.384, 3.59, -3.384], [-5.077, 7.18, -3.384], [-3.384, 8.376, -3.384], [-1.692, 2.393, -3.384], [0.0, 3.59, -3.384], [-3.384, 4.786, -1.692], [-1.692, 5.983, -1.692], [-6.769, 4.786, -1.692], [-5.077, 5.983, -1.692], [0.0, 4.786, -1.692], [-1.692, 1.197, -1.692], [-1.692, 7.18, 0.0], [-3.384, 3.59, 0.0], [1.692, 2.393, 0.0], [-3.384, 8.376, 0.0], [-1.692, 2.393, 0.0], [0.0, 3.59, 0.0], [-3.384, 4.786, 1.692], [-1.692, 5.983, 1.692], [0.0, 0.0, 1.692], [-5.077, 5.983, 1.692], [0.0, 4.786, 1.692], [1.692, 5.983, 1.692], [-1.692, 7.18, 3.384], [-3.384, 3.59, 3.384], [-5.077, 7.18, 3.384], [-3.384, 8.376, 3.384], [-1.692, 2.393, 3.384], [0.0, 3.59, 3.384], [-3.384, 4.787, 5.081], [-1.691, 5.988, 5.08], [-0.001, 0.001, 5.069], [-5.076, 5.983, 5.071], [-0.003, 4.786, 5.072], [-1.695, 1.197, 5.073], [-0.001, 3.586, 6.76], [-3.386, 8.38, 6.759], [1.693, 2.395, 6.756], [-1.696, 2.393, 6.761], [-1.691, 7.185, 6.775], [-3.38, 3.595, 6.78], [-0.003, 0.017, 8.437], [-0.001, 4.783, 8.447], [-5.076, 5.978, 8.435], [1.679, 5.984, 8.446], [-1.68, 5.984, 8.465], [-3.38, 4.808, 8.472], [-5.068, 7.2, 10.083], [-1.687, 7.224, 10.11], [-3.389, 8.387, 10.104], [0.007, 3.581, 10.122], [-1.701, 2.401, 10.136], [-3.384, 3.654, 10.206], [-1.678, 1.406, 11.932], [-5.001, 6.248, 11.923], [-1.496, 6.433, 12.016], [-3.8, 4.59, 12.073], [-3.358, 9.35, 12.365], [-0.02, 4.532, 12.388], [-4.542, 3.369, 13.644], [-2.909, 5.623, 13.716], [-1.898, 2.824, 13.832], [1.79, 2.894, 13.907], [-6.489, 4.889, 14.77], [-0.294, 4.496, 14.806], [-0.09, 2.279, 15.948], [-0.372, 6.582, 15.945], [-4.542, 5.451, 15.992], [-2.859, 7.648, 15.985], [1.698, 4.662, 16.142], [-2.252, 4.14, 16.155], [0.003, 2.332, 18.071], [-4.246, 3.545, 18.02], [-2.02, 1.951, 18.063], [-6.495, 5.057, 18.028], [-2.514, 5.954, 18.092], [-0.273, 4.397, 18.048], [-4.752, 7.484, 18.036], [-0.556, 6.361, 19.984], [1.698, 4.724, 19.972], [-2.822, 7.928, 19.97], [-2.281, 3.944, 19.974], [0.024, 2.348, 20.081], [-4.499, 5.528, 19.964], [-0.286, 4.36, 21.843], [-4.735, 7.514, 21.87], [-2.554, 5.938, 21.836], [-1.99, 1.944, 21.804], [-6.463, 5.113, 21.864], [-4.25, 3.563, 21.866]]}}, {"contact_face": "(311)", "contact_strains_percent": [4.4, -2.0], "area_angstrom2": 64.8, "formula": "As52B47Pd54", "electron_barrier_eV": 1.33, "hole_barrier_eV": 0.43, "interface_energy_J_per_m2": -0.45, "rough_electron_barriers_at_the_semiconductors_upper_and_lower_faces_from_the_field_in_its_middle_eV": [1.21, 1.45], "k_mesh": [4, 4, 1], "largest_force_eV_per_angstrom": 0.093, "relaxation_settled": true, "thickest_mixed_layer_angstrom": 3.7, "contact_atoms": 54, "contact_atoms_over_3.6_angstrom_from_the_semiconductors": 12, "structure_from_the_learned_potential": {"lattice_angstrom": [[6.769, 4.786, 0.0], [-6.769, 4.786, 0.0], [-2.094, -3.151, 33.97]], "species": ["B", "Pd", "Pd", "Pd", "Pd", "Pd", "As", "Pd", "Pd", "Pd", "Pd", "B", "Pd", "Pd", "Pd", "Pd", "Pd", "As", "As", "As", "As", "As", "B", "B", "B", "As", "As", "B", "B", "As", "As", "As", "B", "As", "B", "B", "B", "As", "B", "As", "B", "As", "B", "As", "B", "As", "B", "As", "B", "As", "B", "As", "B", "As", "B", "As", "B", "As", "B", "As", "B", "As", "B", "As", "B", "As", "B", "As", "B", "As", "B", "As", "B", "As", "B", "As", "B", "As", "B", "As", "B", "As", "B", "As", "B", "As", "B", "As", "B", "As", "B", "As", "As", "B", "B", "B", "As", "As", "B", "As", "B", "B", "B", "As", "B", "As", "As", "As", "Pd", "As", "As", "As", "Pd", "Pd", "Pd", "Pd", "As", "Pd", "Pd", "Pd", "Pd", "Pd", "B", "Pd", "Pd", "Pd", "Pd", "Pd", "Pd", "Pd", "Pd", "Pd", "Pd", "Pd", "Pd", "Pd", "Pd", "Pd", "Pd", "Pd", "Pd", "Pd", "Pd", "Pd", "Pd", "Pd", "Pd", "Pd", "Pd", "Pd", "Pd", "Pd", "Pd"], "cartesian_positions_angstrom": [[-0.622, 5.718, -14.057], [2.001, 2.219, -13.41], [-0.664, 2.113, -13.351], [-2.086, 7.043, -13.388], [3.392, 7.063, -13.263], [0.694, 7.026, -13.305], [-3.491, 5.014, -12.843], [-5.928, 4.786, -12.196], [-0.995, 4.693, -12.194], [4.849, 4.626, -12.005], [1.888, 4.615, -11.99], [3.373, 6.018, -11.561], [-1.74, 2.291, -10.753], [1.745, 7.087, -10.724], [1.723, 2.084, -10.63], [-1.72, 6.873, -10.625], [-3.385, 4.544, -10.48], [0.088, 3.827, -10.245], [-0.07, 8.608, -10.233], [3.385, 3.749, -10.19], [-1.713, 1.264, -8.5], [1.72, 6.046, -8.492], [0.063, 4.816, -8.426], [-0.055, 0.038, -8.423], [3.388, 4.828, -8.416], [-5.086, 5.933, -8.412], [-1.674, 5.928, -8.411], [-3.382, 4.806, -8.347], [-1.686, 2.408, -6.775], [3.388, 3.59, -6.774], [-0.008, 8.378, -6.774], [0.014, 3.59, -6.774], [1.691, 7.195, -6.771], [-3.382, 3.567, -6.759], [1.695, 2.409, -6.757], [-1.688, 7.194, -6.758], [-3.382, 4.783, -5.071], [1.691, 5.988, -5.082], [-0.001, 0.001, -5.077], [-1.691, 5.982, -5.076], [0.004, 4.787, -5.077], [-1.688, 1.202, -5.083], [3.386, 4.789, -5.079], [-5.073, 5.982, -5.076], [-1.692, 7.18, -3.384], [-3.384, 3.59, -3.384], [1.692, 2.393, -3.384], [0.0, 8.376, -3.384], [1.692, 7.18, -3.384], [0.0, 3.59, -3.384], [-1.692, 2.393, -3.384], [3.384, 3.59, -3.384], [-6.769, 4.786, -1.692], [-1.692, 5.983, -1.692], [3.384, 4.786, -1.692], [-5.077, 5.983, -1.692], [-3.384, 4.786, -1.692], [1.692, 5.983, -1.692], [0.0, 4.786, -1.692], [-1.692, 1.197, -1.692], [1.692, 2.393, 0.0], [0.0, 8.376, 0.0], [-1.692, 2.393, 0.0], [3.384, 3.59, 0.0], [-1.692, 7.18, 0.0], [-3.384, 3.59, 0.0], [1.692, 7.18, 0.0], [0.0, 3.59, 0.0], [3.384, 4.786, 1.692], [-5.077, 5.983, 1.692], [0.0, 4.786, 1.692], [-1.692, 1.197, 1.692], [-6.769, 4.786, 1.692], [-1.692, 5.983, 1.692], [-3.384, 4.786, 1.692], [1.692, 5.983, 1.692], [-1.692, 2.393, 3.384], [3.384, 3.59, 3.384], [1.692, 7.18, 3.384], [0.0, 3.59, 3.384], [1.692, 2.393, 3.384], [0.0, 8.376, 3.384], [-1.692, 7.18, 3.384], [-3.384, 3.59, 3.384], [-0.004, 4.781, 5.089], [-1.69, 1.201, 5.088], [-3.382, 4.784, 5.077], [1.693, 5.978, 5.074], [3.383, 4.787, 5.075], [-5.082, 5.982, 5.08], [-0.006, 0.004, 5.047], [-1.697, 5.983, 5.08], [-0.008, 8.362, 6.715], [1.695, 7.199, 6.74], [1.686, 2.414, 6.764], [-1.703, 7.198, 6.76], [-3.376, 3.576, 6.763], [3.374, 3.588, 6.772], [-1.691, 2.389, 6.806], [-0.006, 3.603, 6.812], [-0.012, 0.037, 8.297], [-3.318, 4.802, 8.388], [3.333, 4.816, 8.411], [-5.057, 5.962, 8.467], [-0.004, 4.87, 8.463], [1.689, 6.074, 8.478], [-1.7, 6.065, 8.493], [5.079, 5.922, 8.496], [0.943, 8.616, 9.855], [-3.111, 3.817, 10.263], [0.0, 3.816, 10.25], [3.142, 3.908, 10.276], [1.564, 2.068, 10.753], [-1.493, 1.995, 10.779], [-2.26, 6.798, 10.855], [2.448, 6.626, 10.889], [0.047, 7.148, 11.547], [-1.491, 4.508, 12.125], [1.229, 4.62, 12.16], [6.644, 4.761, 12.176], [-4.247, 4.636, 12.206], [4.007, 4.725, 12.273], [-2.844, 5.988, 12.875], [-0.114, 2.438, 13.356], [-2.811, 2.416, 13.408], [2.552, 2.544, 13.422], [-1.43, 7.337, 13.514], [1.301, 7.246, 13.54], [-2.818, 5.044, 14.669], [-5.531, 5.114, 14.642], [-0.097, 5.053, 14.578], [2.615, 5.086, 14.611], [5.334, 5.126, 14.621], [-1.424, 2.915, 15.769], [2.621, 7.71, 15.831], [1.248, 2.938, 15.802], [3.942, 2.966, 15.845], [-0.1, 7.752, 15.857], [-0.08, 0.801, 17.025], [3.992, 5.55, 16.95], [-4.173, 5.609, 17.026], [-1.449, 5.586, 16.945], [1.256, 5.533, 16.919], [1.25, 8.234, 18.153], [-1.473, 8.195, 18.178], [-2.768, 3.476, 18.099], [-0.067, 3.391, 18.192], [2.606, 3.39, 18.216], [2.614, 5.966, 19.243], [-0.133, 5.981, 19.245], [-1.386, 1.157, 19.386], [1.282, 1.293, 19.484], [-2.804, 6.05, 19.397]]}, "structure_relaxed_in_r2scan": {"lattice_angstrom": [[6.769, 4.786, 0.0], [-6.769, 4.786, 0.0], [-2.087, -3.154, 33.99]], "species": ["B", "Pd", "Pd", "Pd", "Pd", "Pd", "As", "Pd", "Pd", "Pd", "Pd", "B", "Pd", "Pd", "Pd", "Pd", "Pd", "As", "As", "As", "As", "As", "B", "B", "B", "As", "As", "B", "B", "As", "As", "As", "B", "As", "B", "B", "B", "As", "B", "As", "B", "As", "B", "As", "B", "As", "B", "As", "B", "As", "B", "As", "B", "As", "B", "As", "B", "As", "B", "As", "B", "As", "B", "As", "B", "As", "B", "As", "B", "As", "B", "As", "B", "As", "B", "As", "B", "As", "B", "As", "B", "As", "B", "As", "B", "As", "B", "As", "B", "As", "B", "As", "As", "B", "B", "B", "As", "As", "B", "As", "B", "B", "B", "As", "B", "As", "As", "As", "Pd", "As", "As", "As", "Pd", "Pd", "Pd", "Pd", "As", "Pd", "Pd", "Pd", "Pd", "Pd", "B", "Pd", "Pd", "Pd", "Pd", "Pd", "Pd", "Pd", "Pd", "Pd", "Pd", "Pd", "Pd", "Pd", "Pd", "Pd", "Pd", "Pd", "Pd", "Pd", "Pd", "Pd", "Pd", "Pd", "Pd", "Pd", "Pd", "Pd", "Pd", "Pd", "Pd"], "cartesian_positions_angstrom": [[-0.615, 5.71, -14.074], [1.974, 2.211, -13.419], [-0.687, 2.068, -13.374], [-2.1, 7.026, -13.401], [3.378, 7.082, -13.308], [0.678, 7.008, -13.284], [-3.517, 5.0, -12.833], [-5.928, 4.779, -12.192], [-1.015, 4.655, -12.223], [4.844, 4.609, -12.015], [1.872, 4.607, -11.99], [3.376, 6.021, -11.636], [-1.769, 2.294, -10.742], [1.835, 7.129, -10.7], [1.728, 2.082, -10.627], [-1.708, 6.878, -10.623], [-3.319, 4.542, -10.422], [0.051, 3.821, -10.236], [-0.025, 8.583, -10.208], [3.384, 3.744, -10.187], [-1.711, 1.247, -8.494], [1.717, 6.035, -8.482], [0.054, 4.822, -8.424], [-0.049, 0.035, -8.417], [3.387, 4.825, -8.419], [-5.094, 5.946, -8.395], [-1.675, 5.94, -8.399], [-3.392, 4.836, -8.333], [-1.688, 2.399, -6.773], [3.384, 3.593, -6.767], [-0.005, 8.376, -6.76], [0.005, 3.592, -6.763], [1.69, 7.185, -6.766], [-3.384, 3.558, -6.761], [1.688, 2.417, -6.749], [-1.689, 7.201, -6.749], [-3.384, 4.786, -5.076], [1.688, 5.982, -5.078], [-0.0, 0.002, -5.071], [-1.694, 5.979, -5.074], [-0.0, 4.789, -5.072], [-1.688, 1.197, -5.081], [3.385, 4.792, -5.075], [-5.075, 5.979, -5.074], [-1.692, 7.18, -3.384], [-3.384, 3.59, -3.384], [1.692, 2.393, -3.384], [0.0, 8.376, -3.384], [1.692, 7.18, -3.384], [0.0, 3.59, -3.384], [-1.692, 2.393, -3.384], [3.384, 3.59, -3.384], [-6.769, 4.786, -1.692], [-1.692, 5.983, -1.692], [3.384, 4.786, -1.692], [-5.077, 5.983, -1.692], [-3.384, 4.786, -1.692], [1.692, 5.983, -1.692], [0.0, 4.786, -1.692], [-1.692, 1.197, -1.692], [1.692, 2.393, 0.0], [0.0, 8.376, 0.0], [-1.692, 2.393, 0.0], [3.384, 3.59, 0.0], [-1.692, 7.18, 0.0], [-3.384, 3.59, 0.0], [1.692, 7.18, 0.0], [0.0, 3.59, 0.0], [3.384, 4.786, 1.692], [-5.077, 5.983, 1.692], [0.0, 4.786, 1.692], [-1.692, 1.197, 1.692], [-6.769, 4.786, 1.692], [-1.692, 5.983, 1.692], [-3.384, 4.786, 1.692], [1.692, 5.983, 1.692], [-1.692, 2.393, 3.384], [3.384, 3.59, 3.384], [1.692, 7.18, 3.384], [0.0, 3.59, 3.384], [1.692, 2.393, 3.384], [0.0, 8.376, 3.384], [-1.692, 7.18, 3.384], [-3.384, 3.59, 3.384], [-0.0, 4.781, 5.084], [-1.688, 1.196, 5.083], [-3.38, 4.785, 5.073], [1.696, 5.975, 5.07], [3.387, 4.788, 5.069], [-5.078, 5.977, 5.075], [-0.002, 0.006, 5.055], [-1.693, 5.977, 5.078], [-0.001, 8.346, 6.717], [1.698, 7.188, 6.74], [1.693, 2.412, 6.752], [-1.695, 7.184, 6.76], [-3.373, 3.573, 6.754], [3.385, 3.585, 6.753], [-1.689, 2.384, 6.792], [-0.003, 3.595, 6.799], [0.004, 0.05, 8.28], [-3.308, 4.795, 8.397], [3.335, 4.803, 8.403], [-5.038, 5.969, 8.45], [0.004, 4.859, 8.46], [1.694, 6.059, 8.461], [-1.691, 6.05, 8.49], [5.083, 5.925, 8.487], [0.9, 8.765, 9.945], [-3.166, 3.816, 10.252], [0.008, 3.799, 10.231], [3.164, 3.903, 10.26], [1.592, 2.084, 10.738], [-1.51, 2.014, 10.785], [-2.185, 6.84, 10.833], [2.41, 6.632, 10.864], [0.081, 7.185, 11.583], [-1.495, 4.52, 12.125], [1.217, 4.63, 12.167], [6.632, 4.809, 12.261], [-4.24, 4.642, 12.243], [3.988, 4.737, 12.278], [-2.832, 6.002, 12.886], [-0.112, 2.472, 13.374], [-2.808, 2.42, 13.42], [2.56, 2.55, 13.43], [-1.435, 7.349, 13.521], [1.31, 7.266, 13.568], [-2.824, 5.059, 14.682], [-5.534, 5.139, 14.674], [-0.112, 5.071, 14.58], [2.601, 5.094, 14.623], [5.32, 5.134, 14.654], [-1.431, 2.925, 15.778], [2.616, 7.719, 15.849], [1.236, 2.952, 15.802], [3.936, 2.961, 15.851], [-0.101, 7.774, 15.866], [-0.09, 0.81, 17.055], [3.981, 5.551, 16.965], [-4.18, 5.611, 17.042], [-1.451, 5.593, 16.956], [1.241, 5.541, 16.929], [1.25, 8.239, 18.176], [-1.487, 8.178, 18.193], [-2.766, 3.476, 18.12], [-0.077, 3.39, 18.216], [2.594, 3.387, 18.218], [2.608, 5.964, 19.244], [-0.148, 5.969, 19.263], [-1.391, 1.132, 19.403], [1.273, 1.286, 19.524], [-2.816, 6.014, 19.417]]}}, {"contact_face": "(110)", "contact_strains_percent": [6.1, 6.1], "area_angstrom2": 48.6, "formula": "As41B42Pd39", "electron_barrier_eV": 1.42, "hole_barrier_eV": 0.34, "interface_energy_J_per_m2": -0.83, "k_mesh": [4, 4, 1], "largest_force_eV_per_angstrom": 0.06, "relaxation_settled": true, "thickest_mixed_layer_angstrom": 4.7, "contact_atoms": 39, "contact_atoms_over_3.6_angstrom_from_the_semiconductors": 0, "structure_from_the_learned_potential": {"lattice_angstrom": [[3.384, 4.786, 0.0], [-6.769, 4.786, 0.0], [2.852, -1.925, 35.884]], "species": ["Pd", "Pd", "Pd", "B", "B", "Pd", "Pd", "Pd", "Pd", "Pd", "Pd", "Pd", "Pd", "B", "As", "Pd", "As", "B", "As", "As", "As", "B", "B", "As", "B", "B", "As", "B", "As", "B", "As", "As", "B", "As", "B", "B", "As", "B", "As", "B", "As", "B", "As", "B", "As", "B", "As", "B", "As", "B", "As", "B", "As", "B", "As", "B", "As", "B", "As", "B", "As", "B", "As", "B", "As", "B", "As", "B", "As", "B", "As", "B", "As", "B", "As", "B", "As", "B", "As", "As", "B", "B", "As", "B", "B", "As", "As", "B", "As", "As", "As", "Pd", "Pd", "Pd", "Pd", "Pd", "Pd", "Pd", "Pd", "B", "Pd", "B", "Pd", "Pd", "As", "Pd", "Pd", "Pd", "Pd", "B", "Pd", "Pd", "Pd", "Pd", "Pd", "Pd", "Pd", "Pd", "Pd", "Pd", "Pd", "Pd"], "cartesian_positions_angstrom": [[-2.342, 2.904, -15.544], [-5.717, 5.309, -15.416], [-4.146, 7.615, -15.3], [0.891, 4.039, -15.36], [-4.036, 4.07, -15.282], [-0.691, 5.308, -15.056], [2.081, 5.177, -14.031], [0.075, 2.697, -13.934], [-1.952, 8.094, -13.661], [-3.34, 5.449, -13.631], [-2.803, 2.781, -12.984], [-4.463, 7.74, -12.297], [0.087, 4.751, -12.207], [-3.943, 4.321, -12.012], [-1.661, 6.336, -12.001], [-5.764, 5.377, -11.836], [-1.317, 1.376, -11.764], [1.626, 2.357, -10.298], [-3.285, 8.427, -10.185], [-3.395, 3.579, -10.141], [0.002, 3.619, -10.086], [-1.689, 7.158, -10.068], [-1.674, 2.443, -10.048], [-5.062, 6.004, -8.54], [-3.397, 4.793, -8.46], [-0.0, 0.024, -8.461], [-1.697, 5.954, -8.438], [0.012, 4.805, -8.414], [-1.69, 1.204, -8.422], [1.701, 2.398, -6.802], [-3.377, 8.384, -6.781], [-3.392, 3.587, -6.771], [-1.696, 7.174, -6.764], [0.008, 3.59, -6.75], [-1.689, 2.4, -6.746], [-3.387, 4.785, -5.079], [-1.694, 5.982, -5.073], [0.002, 0.0, -5.08], [-5.073, 5.987, -5.096], [0.004, 4.788, -5.065], [-1.69, 1.199, -5.066], [-1.692, 7.18, -3.384], [-3.384, 3.59, -3.384], [-5.077, 7.18, -3.384], [-3.384, 8.376, -3.384], [-1.692, 2.393, -3.384], [0.0, 3.59, -3.384], [-3.384, 4.786, -1.692], [-1.692, 5.983, -1.692], [-6.769, 4.786, -1.692], [-5.077, 5.983, -1.692], [0.0, 4.786, -1.692], [-1.692, 1.197, -1.692], [-1.692, 7.18, 0.0], [-3.384, 3.59, 0.0], [1.692, 2.393, 0.0], [-3.384, 8.376, 0.0], [-1.692, 2.393, 0.0], [0.0, 3.59, 0.0], [-3.384, 4.786, 1.692], [-1.692, 5.983, 1.692], [0.0, 0.0, 1.692], [-5.077, 5.983, 1.692], [0.0, 4.786, 1.692], [1.692, 5.983, 1.692], [-1.692, 7.18, 3.384], [-3.384, 3.59, 3.384], [-5.077, 7.18, 3.384], [-3.384, 8.376, 3.384], [-1.692, 2.393, 3.384], [0.0, 3.59, 3.384], [-3.383, 4.791, 5.069], [-1.688, 5.981, 5.076], [-0.008, -0.003, 5.069], [-5.084, 5.981, 5.082], [0.001, 4.778, 5.094], [-1.693, 1.197, 5.079], [-1.694, 7.224, 6.73], [-3.399, 8.356, 6.744], [-3.381, 3.585, 6.748], [-1.69, 2.406, 6.763], [1.679, 2.382, 6.784], [-0.003, 3.581, 6.813], [-3.347, 4.836, 8.351], [-3.394, 9.541, 8.397], [-1.699, 6.049, 8.427], [1.715, 5.963, 8.44], [-0.016, 4.865, 8.425], [-5.096, 5.96, 8.488], [-3.505, 8.49, 10.201], [-2.946, 3.983, 10.214], [0.031, 4.609, 10.502], [-1.395, 2.235, 10.592], [1.41, 2.256, 10.699], [-2.198, 6.506, 10.872], [-4.933, 4.431, 11.462], [2.607, 4.916, 12.259], [-2.152, 4.193, 12.507], [0.092, 6.455, 12.606], [-5.846, 6.029, 12.732], [0.254, 3.15, 13.062], [-1.908, 6.14, 13.082], [-3.999, 5.872, 13.674], [-2.25, 8.042, 13.731], [1.188, 5.202, 14.342], [2.087, 3.22, 15.278], [-1.233, 5.53, 14.977], [0.289, 0.929, 14.876], [-2.926, 3.219, 15.02], [-4.593, 4.417, 15.18], [-3.701, 5.692, 16.459], [-0.415, 3.293, 16.437], [-2.14, 8.014, 16.508], [1.322, 5.746, 16.623], [-2.912, 3.302, 17.776], [0.508, 0.939, 17.676], [-1.205, 5.679, 17.808], [2.146, 3.334, 17.979], [1.25, 5.657, 19.313], [-2.052, 8.12, 19.146], [-0.348, 3.371, 19.18], [-3.79, 5.657, 19.106]]}, "structure_relaxed_in_r2scan": {"lattice_angstrom": [[3.384, 4.786, 0.0], [-6.769, 4.786, 0.0], [2.844, -1.942, 35.855]], "species": ["Pd", "Pd", "Pd", "B", "B", "Pd", "Pd", "Pd", "Pd", "Pd", "Pd", "Pd", "Pd", "B", "As", "Pd", "As", "B", "As", "As", "As", "B", "B", "As", "B", "B", "As", "B", "As", "B", "As", "As", "B", "As", "B", "B", "As", "B", "As", "B", "As", "B", "As", "B", "As", "B", "As", "B", "As", "B", "As", "B", "As", "B", "As", "B", "As", "B", "As", "B", "As", "B", "As", "B", "As", "B", "As", "B", "As", "B", "As", "B", "As", "B", "As", "B", "As", "B", "As", "As", "B", "B", "As", "B", "B", "As", "As", "B", "As", "As", "As", "Pd", "Pd", "Pd", "Pd", "Pd", "Pd", "Pd", "Pd", "B", "Pd", "B", "Pd", "Pd", "As", "Pd", "Pd", "Pd", "Pd", "B", "Pd", "Pd", "Pd", "Pd", "Pd", "Pd", "Pd", "Pd", "Pd", "Pd", "Pd", "Pd"], "cartesian_positions_angstrom": [[-2.324, 2.956, -15.562], [-5.718, 5.306, -15.401], [-4.156, 7.64, -15.306], [0.844, 4.091, -15.364], [-4.016, 4.098, -15.28], [-0.712, 5.371, -14.977], [2.071, 5.204, -14.05], [0.086, 2.681, -13.948], [-1.952, 8.099, -13.639], [-3.412, 5.485, -13.62], [-2.814, 2.771, -13.019], [-4.465, 7.805, -12.314], [0.136, 4.758, -12.199], [-3.963, 4.306, -12.021], [-1.665, 6.276, -12.034], [-5.744, 5.413, -11.833], [-1.291, 1.427, -11.799], [1.636, 2.357, -10.28], [-3.311, 8.376, -10.168], [-3.405, 3.556, -10.148], [0.01, 3.62, -10.078], [-1.693, 7.138, -10.104], [-1.67, 2.444, -10.057], [-5.067, 5.989, -8.518], [-3.398, 4.781, -8.46], [-0.0, 0.005, -8.454], [-1.692, 5.95, -8.449], [0.017, 4.801, -8.403], [-1.683, 1.198, -8.418], [1.699, 2.387, -6.789], [-3.379, 8.374, -6.771], [-3.391, 3.585, -6.769], [-1.696, 7.169, -6.767], [0.011, 3.584, -6.746], [-1.687, 2.396, -6.744], [-3.386, 4.782, -5.076], [-1.693, 5.98, -5.074], [0.001, -0.002, -5.075], [-5.074, 5.982, -5.084], [0.002, 4.786, -5.065], [-1.69, 1.196, -5.065], [-1.692, 7.18, -3.384], [-3.384, 3.59, -3.384], [-5.077, 7.18, -3.384], [-3.384, 8.376, -3.384], [-1.692, 2.393, -3.384], [0.0, 3.59, -3.384], [-3.384, 4.786, -1.692], [-1.692, 5.983, -1.692], [-6.769, 4.786, -1.692], [-5.077, 5.983, -1.692], [0.0, 4.786, -1.692], [-1.692, 1.197, -1.692], [-1.692, 7.18, 0.0], [-3.384, 3.59, 0.0], [1.692, 2.393, 0.0], [-3.384, 8.376, 0.0], [-1.692, 2.393, 0.0], [0.0, 3.59, 0.0], [-3.384, 4.786, 1.692], [-1.692, 5.983, 1.692], [0.0, 0.0, 1.692], [-5.077, 5.983, 1.692], [0.0, 4.786, 1.692], [1.692, 5.983, 1.692], [-1.692, 7.18, 3.384], [-3.384, 3.59, 3.384], [-5.077, 7.18, 3.384], [-3.384, 8.376, 3.384], [-1.692, 2.393, 3.384], [0.0, 3.59, 3.384], [-3.385, 4.792, 5.06], [-1.689, 5.98, 5.076], [-0.01, -0.002, 5.064], [-5.083, 5.977, 5.086], [0.002, 4.78, 5.088], [-1.692, 1.196, 5.076], [-1.696, 7.219, 6.728], [-3.401, 8.363, 6.736], [-3.384, 3.592, 6.73], [-1.692, 2.41, 6.751], [1.685, 2.377, 6.793], [0.0, 3.582, 6.803], [-3.341, 4.825, 8.353], [-3.394, 9.549, 8.406], [-1.7, 6.048, 8.436], [1.711, 5.987, 8.44], [-0.008, 4.884, 8.406], [-5.079, 5.954, 8.512], [-3.515, 8.518, 10.203], [-2.969, 3.952, 10.208], [0.049, 4.601, 10.473], [-1.385, 2.259, 10.586], [1.423, 2.261, 10.74], [-2.171, 6.542, 10.87], [-4.933, 4.439, 11.504], [2.604, 4.957, 12.264], [-2.133, 4.216, 12.492], [0.094, 6.481, 12.592], [-5.821, 6.053, 12.774], [0.253, 3.171, 13.084], [-1.888, 6.156, 13.058], [-3.979, 5.839, 13.693], [-2.275, 8.029, 13.764], [1.171, 5.206, 14.369], [2.098, 3.228, 15.292], [-1.24, 5.542, 14.97], [0.281, 0.955, 14.848], [-2.896, 3.214, 14.994], [-4.578, 4.396, 15.201], [-3.701, 5.692, 16.455], [-0.406, 3.307, 16.404], [-2.119, 7.992, 16.512], [1.311, 5.751, 16.636], [-2.917, 3.286, 17.772], [0.511, 0.936, 17.632], [-1.201, 5.666, 17.801], [2.161, 3.331, 18.008], [1.246, 5.653, 19.321], [-2.049, 8.13, 19.13], [-0.356, 3.371, 19.146], [-3.781, 5.649, 19.086]]}}], "notes_on_the_results": {"notes": ["in cells 1, 2 and 3 the two interfaces together are rich in the semiconductor's anions, as the search could choose among a face's endings and add atoms; a real contact with fewer to draw on could have another barrier", "in cell 4 none of the contact's atoms is clear of the semiconductor's, so the Fermi level is the reacted layer's, which needn't be a metal", "in all of its cells the two crystals have mixed, so the interface isn't abrupt: the barrier there is that of the mixed layer found, and not of the contact's own crystal and face, and the interface energy includes the heat of that reaction, as far as this thin cell and short search let it go", "the search could add or remove atoms at the chemical potentials given, as if from a reservoir, and the interface energy includes what that gained; had the two crystals been their only source, with pure elements left over, the same cells would give −0.48 J/m², or less if those elements reacted in turn"]}, "run_times": ["structure search with the learned potential PET-MAD, 6 runs (122 to 177 atoms): 594 to 1,809 s each on 16 vCPUs (AMD EPYC).", "r²SCAN relaxation in our DFT code, 4 runs (122 to 159 atoms): 112 to 223 s each on 16 vCPUs (AMD EPYC).", "r²SCAN single point in our DFT code (159 atoms): 2,007 s on 16 vCPUs (Intel Xeon).", "r²SCAN single point in our DFT code, 3 runs (122 to 153 atoms): 310 to 559 s each on 16 vCPUs (AMD EPYC, Intel Xeon)."]}